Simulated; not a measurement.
{"formula": "SbAsO3", "space_group": "P2_1/c", "property": "point defect", "of": {"defect": "Sb on As's site"}, "method": {"name": "HSE06 supercell at one k-point, with the atoms held where r²SCAN+rVV10 left them after a search in PBEsol, and corrected for its size", "program": "VASP 6.6.1, with our DFT code for the band gap and the permittivities, and pydefect 0.10.1 for the correction", "known_error": "This sort of defect wasn't checked systematically, but donors' levels deeper than 0.1 eV were 0.3 eV from measured ones on average, and anion vacancies' 0.5 eV."}, "notes": ["Charges from +2 to −4 were calculated, in a supercell of 80 atoms whose images lie 10.2 Å apart. There, at one mean-value k-point, away from Γ, VASP relaxed 22 defect structures with PBEsol, and then, with r²SCAN+rVV10, the best at each charge that the defect held. A relaxation stops, often at its first step in the second functional, once it is predicted to gain under 4 meV more in the first or 8 meV in the second, and that gain is counted. One that runs out of steps may have up to 50 meV left. The size correction (after Kumagai and Oba) uses a static permittivity of 7.3 to 11.3 by axis.", "An electron that might trap itself beside it wasn't sought.", "The remaining notes are on the crystal's structure and ground state.", "The gap in r²SCAN+rVV10 is typically 20 to 30% too narrow, by our tests."], "caution": "Some of these results are doubtful; see the notes after them.", "structure": {"cell": {"a": 4.553, "b": 13, "c": 6.735, "beta": 127.26}, "sites": [["Sb", "4e", 0.1846, 0.1444, 0.1772], ["As", "4e", 0.2801, 0.094, 0.7442], ["O", "4e", 0.0162, 0.5935, 0.6658], ["O", "4e", 0.1369, 0.2102, 0.5687], ["O", "4e", 0.3452, 0.6396, 0.4526]], "relaxed_in": "r²SCAN+rVV10", "starting_structure": "a measured one from the Crystallography Open Database"}, "values": {"stable_charges": null, "transition_levels": null}, "ground_state": {"method": "r²SCAN+rVV10", "program": "our DFT code", "energy_above_hull_meV_per_atom": 0, "magnetic_order": "none"}, "notes_on_the_results": {"notes": ["VASP then ran HSE06 on six of the defect's structures and on the perfect cell, with the atoms held. Those are the states that were stable in r²SCAN or might become so, and the hybrid hasn't tested any other charge. The valence-band top is the perfect cell's highest level, moved by r²SCAN's step from its k-point to the true top, and the gap of 4.5 eV is HSE06's by our DFT code. These values leave out spin–orbit coupling, which narrows the ground state's gap by 0.03 eV.", "Its levels in HSE06 aren't settled, since the study in r²SCAN, with self-interaction taken out, traps a hole on it, and the hybrid binds it less than that study does, and by under 0.6 eV if at all, on a structure from that study.", "Counting from the valence-band top, the study from r²SCAN+rVV10's energies, in the same gap, has (+1/0) at 0.51 eV; (0/−3) at 3.96 eV. That study's energy at a charge of +1 isn't plain r²SCAN's, whose self-interaction tends to spread a carrier. The trapped hole's energy is taken from its orbital, as calculated in the same structure without that carrier. Not all of that study's levels are settled.", "These further numbers aren't settled. By HSE06's own states, at +1, 0, −1, −2, −3 and −4, (+1/0) lies 0.17 eV above the valence-band top, and (0/−3) lies 0.40 eV below the conduction-band bottom."]}, "run_times": {"this_property": ["Our DFT code, r²SCAN single point (20 atoms, 30 k-points): 13 s on 4 vCPUs (AMD EPYC).", "Our DFT code, r²SCAN single point (20 atoms, 112 k-points): 9 s on 16 vCPUs (AMD EPYC).", "Our DFT code, r²SCAN single point with band energies, 2 runs (20 atoms, 30 k-points): 9 s (bands at 48 k-points) and 10 s (bands at 83 k-points) on 16 vCPUs (AMD EPYC).", "Our DFT code, r²SCAN single point with band energies, 2 runs (20 atoms): 17 s (30 k-points, bands at 20 k-points) and 18 s (72 k-points, bands at 4 k-points) on 4 vCPUs (AMD EPYC).", "Our DFT code, HSE06 single point with band energies (20 atoms, 16 k-points, bands at 3 k-points): 73 s on 16 vCPUs (AMD EPYC).", "Our DFT code, r²SCAN DFPT Γ-point phonons, permittivity and Born charges with their ground state (20 atoms, 30 k-points, further k-points of its own for the field's response): 62 s on 16 vCPUs (AMD EPYC).", "pydefect, finite-size charge corrections, 35 runs: 2 to 5 s each on 4 vCPUs, summing to 87 s.", "Its runs, timed or not, include those on the perfect crystal, and the semilocal search for the defect's structures."]}}